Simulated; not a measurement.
{"formula": "Ca6AgZn2", "space_group": "Immm", "property": "plasma frequency and Fermi velocity", "method": {"name": "r²SCAN", "program": "The DFT code and BoltzTraP2 26.3.1", "known_error": "In our tests on 28 metals, its plasma frequencies missed the measured ones by 13% in the median and were mostly too high, most of all in the magnets Fe and FeSn, at 1.7 and 2.6 times the measured."}, "notes": ["BoltzTraP2 interpolated the bands from 3187 irreducible k-points. The sums over the Fermi surface are at 300 K, without spin–orbit coupling. The plasma frequency is Drude's, unscreened. All electrons are taken to have one mean free path λ, which isn't calculated. Correlations that make electrons heavier are left out.", "These are the figures of the magnetic order that is given, and can change much with that order."], "caution": "The crystal's structure or ground state is in some doubt; see the notes after the results.", "structure": {"cell": {"a": 10.279, "b": 10.105, "c": 10.791}, "sites": [["Ca", "8l", 0, 0.3105, 0.3341], ["Ca", "8m", 0.188, 0, 0.2525], ["Ca", "8n", 0.1752, 0.2697, 0], ["Ag", "2a", 0, 0, 0], ["Ag", "2c", 0.5, 0.5, 0], ["Zn", "4e", 0.3291, 0, 0], ["Zn", "4j", 0.5, 0, 0.3852]], "relaxed_in": "r²SCAN", "starting_structure": "a calculated one from the Alexandria database"}, "values": {"plasma_frequency_eV": 2.47, "rms_fermi_velocity_1e5_m_per_s": 3.12, "resistivity_times_mean_free_path_1e-16_ohm_m2": 28.0, "lowest_plasma_frequency_eV": 2.17, "highest_plasma_frequency_eV": 2.86, "resistivity_times_mean_free_path_along_best_axis_1e-16_ohm_m2": 23.6, "resistivity_times_mean_free_path_along_worst_axis_1e-16_ohm_m2": 32.9, "spin_polarisation_of_current_percent": 6}, "ground_state": {"method": "r²SCAN", "program": "dft", "energy_above_hull_meV_per_atom": 39, "magnetic_order": "ferromagnetic", "kind_of_order_is_decided_in_this_method": false}, "notes_on_the_results": {"notes": ["The plasma frequency is 2.86 eV along a, 2.34 along b and 2.17 along c, with a root mean square of 2.47.", "The resistivity times λ is 23.6 × 10⁻¹⁶ Ω m² along a, 28.9 along b and 32.9 along c, with a harmonic mean of 28.0.", "The mean plasma frequency is 1.80 eV for the majority spin and 1.69 eV for the minority spin, which add in squares. In these sums the two spins have 0.38 and 0.37 states per eV and atom, with root-mean-square velocities of 3.18 and 3.06 × 10⁵ m/s. With one relaxation time, the current's spin polarisation is 6%, in favour of the majority spin.", "The remaining notes are on the crystal's structure and ground state.", "The magnetic order is undecided, since no order with opposed spins was tried. DFT often gives a metal weak moments that the real one lacks, so this one's may not be real."]}, "run_times": {"this_property": ["r²SCAN single point with band energies, 17 runs (18 atoms, 192 k-points, spin-polarised): from 2.4 min to 10 min (both of those: bands at 320 k-points) on 16 vCPUs, summing to 67 min.", "BoltzTraP2, band interpolation and Boltzmann transport, 5 runs (18 atoms, 23 bands): from 4 s (27 irreducible k-points) to 13 s (1,166 irreducible k-points) on 4 vCPUs (Intel Xeon), summing to 30 s.", "BoltzTraP2, band interpolation and Boltzmann transport (18 atoms, 23 bands, 3,187 irreducible k-points): 90 s on 32 vCPUs (AMD EPYC).", "Together these used 19 vCPU-hours."]}}